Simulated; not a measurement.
{"formula": "YAlCO", "space_group": "P6_3mc", "property": "elastic stiffness", "method": {"name": "r²SCAN, from the stresses under strains of about 1% with the atoms relaxed, at 0 K", "program": "dft", "known_error": "In our tests of r²SCAN on semiconductors and insulators without moments, the bulk modulus was typically 6% from the measured one (167 crystals), and the shear modulus 4%, mostly too high (57)."}, "notes": ["The constants are the independent ones, in Voigt's notation, with x along a and y in the plane of a and b.", "The first three moduli are a polycrystal's, as Hill's means of Reuss's and Voigt's bounds, and they give the sound speeds and the Debye temperature. The hydrostatic bulk modulus is a single crystal's, in the limit of zero pressure. The minimum conductivity is Cahill's estimate of what vibrations alone would carry in the same solid fully disordered, at high temperature, and isn't the crystal's.", "An elastically stable crystal can still have unstable vibrations.", "The remaining notes are on the crystal's structure and ground state.", "The gap in r²SCAN is typically 20 to 30% too narrow, by our tests."], "values": {"bulk_modulus_GPa": 163, "shear_modulus_GPa": 108, "young_modulus_GPa": 265, "poisson_ratio": 0.23, "elastically_stable": true, "elastic_constants_GPa": {"C11": 303, "C12": 79.8, "C13": 104, "C33": 285, "C44": 114}, "density_g_per_cm3": 4.46, "hydrostatic_bulk_modulus_GPa": 163, "bulk_modulus_bounds_GPa": [163, 163], "shear_modulus_bounds_GPa": [107, 108], "universal_anisotropy_index": 0.04, "bulk_over_shear_modulus": 1.51, "young_moduli_along_x_y_z_GPa": [259, 259, 229], "linear_compressibilities_along_x_y_z_per_TPa": [2.07, 2.07, 2.0], "longitudinal_sound_speed_km_per_s": 8.29, "transverse_sound_speed_km_per_s": 4.92, "mean_sound_speed_km_per_s": 5.44, "debye_temperature_K": 683, "minimum_lattice_thermal_conductivity_W_per_m_K": 1.8}, "structure": {"cell": {"a": 3.44, "c": 10.445}, "sites": [["Y", "2b", "1/3", "2/3", 0], ["Al", "2a", 0, 0, 0.2208], ["C", "2b", "1/3", "2/3", 0.65], ["O", "2a", 0, 0, 0.3929]], "relaxed_in": "r²SCAN", "starting_structure": "a calculated one, made by putting other elements into a structure from the Materials Project or the Crystallography Open Database and relaxing it with the learned potential PET-OMat"}, "ground_state": {"method": "r²SCAN", "program": "dft", "energy_above_hull_meV_per_atom": 23, "magnetic_order": "none"}, "run_times": {"this_property": ["r²SCAN relaxation in a fixed cell for the elastic constants, 4 runs (8 atoms, 243 k-points): from 9 s (5 steps) to 20 s (4 steps) on 4 vCPUs, summing to 61 s."]}}